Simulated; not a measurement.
{"formula": "HfP2O6F2", "space_group": "P-3m1", "property": "quasiparticle band gap", "method": {"name": "G₀W₀ from r²SCAN, without phonons or spin–orbit coupling, but for the values that name the coupling", "program": "dft", "known_error": "In our tests on 47 oxides of early transition metals, G₀W₀ from r²SCAN was nearly always too wide: by 0.3 eV on average against ten band gaps, and by 1.2 against 37 edges of absorption. With Ti, V or Cr that is probably partly because our basis is incomplete."}, "notes": ["For the gap with spin–orbit coupling, each band edge is moved as the coupling moves it in r²SCAN.", "Excitons absorb light below this gap: by some tens of meV in a covalent semiconductor, by up to several tenths of an eV in an oxide, and by 1 to 4 eV where molecular ions or separate groups, such as NO₂⁻ or VO₄³⁻, hold them.", "The DFT code gives the quasiparticle levels, and our own scripts extrapolate them in plane waves and k-points and interpolate them onto a denser mesh of k-points.", "Coordinates of k are in the reciprocal axes of the conventional cell."], "caution": "Some of these results are doubtful; see the notes after them.", "values": {"band_gap_eV": 8.43, "gap_type": "direct, or nearly so", "valence_top_at": "Γ", "conduction_bottom_at": "Γ", "least_direct_gap_eV": 8.43, "numerical_error_eV": 0.1, "quasiparticle_weight_at_valence_top": 0.8, "quasiparticle_weight_at_conduction_bottom": 0.84, "gap_between_the_same_states_in_r²SCAN_eV": 5.49, "gap_between_the_same_states_with_bare_exchange_eV": 16.4, "band_gap_with_spin_orbit_eV": 8.4, "least_direct_gap_with_spin_orbit_eV": 8.4}, "structure": {"cell": {"a": 5.431, "c": 5.721}, "sites": [["Hf", "1a", 0, 0, 0], ["P", "2d", "1/3", "2/3", 0.275], ["O", "6i", 0.1788, 0.8212, 0.2051], ["F", "2d", "1/3", "2/3", 0.5457]], "relaxed_in": "r²SCAN+rVV10", "starting_structure": "a calculated one, made by putting other elements into a structure from the Materials Project or the Crystallography Open Database and relaxing it with the learned potential PET-OMat"}, "ground_state": {"method": "r²SCAN+rVV10", "program": "dft", "energy_above_hull_meV_per_atom": 0, "band_gap_eV": 5.47, "band_gap_with_spin_orbit_eV": 5.44, "magnetic_order": "none"}, "notes_on_the_results": {"notes": ["G₀W₀ starts from r²SCAN without rVV10, whose gap on this structure is 5.49 eV.", "Other k-points, in another valley or along a flat band, lie so near an edge in energy that whether the gap is direct is too close to tell. Taken at face value, the valence band is about as high at a point near k = (0, 0, 0.25) as at Γ.", "On 48 k-points, with the screening and the empty bands cut off at 100 eV, G₀W₀'s gap is an unconverged 7.92 eV. Extrapolating the mesh, from 18 and 48 points, changes that by 0.00 eV. Extrapolating the basis, by runs with harder PAW files and cutoffs of up to 260 eV on a coarser mesh, and by a remainder that is fitted to higher cutoffs in small cells, changes it by +0.51 eV. The numerical error is about ±0.10 eV, mostly from the basis.", "Leaving out phonons usually makes so wide a gap wider than the real one, but G₀W₀ itself can fall short here, and the two errors then partly cancel: against measured gaps with the phonons' narrowing removed, G₀W₀ from r²SCAN was 0.3 eV too narrow in MgO and 0.9 in LiF."]}, "run_times": {"this_property": ["G₀W₀@r²SCAN quasiparticle energies with their ground state, 5 runs (11 atoms): from 13 s (2×2×2 k-mesh, 375 bands, 100 eV screening cutoff) to 64 s (48 k-points, 375 bands, 100 eV screening cutoff) on 4 vCPUs (Intel Xeon), summing to 2.5 min.", "G₀W₀@r²SCAN quasiparticle energies with their ground state (11 atoms, 2×2×2 k-mesh, 1,434 bands, 260 eV screening cutoff): 28 s on 16 vCPUs (AMD EPYC).", "r²SCAN+rVV10 single point with band energies (11 atoms, 72 k-points, bands at 10 k-points): 7 s on 4 vCPUs (Intel Xeon).", "r²SCAN single point, 2 runs (11 atoms): 6 s (72 k-points) and 9 s (336 k-points) on 4 vCPUs (AMD EPYC).", "r²SCAN single point with band energies, 2 runs (11 atoms, 72 k-points): 6 s (bands at 4 k-points) and 10 s (bands at 78 k-points) on 4 vCPUs (AMD EPYC).", "r²SCAN+SOC single point with band energies (11 atoms, 72 k-points, with a search for the band edges over many further k-points): 7 s on 16 vCPUs (AMD EPYC).", "Together these used 22 vCPU-minutes."]}}